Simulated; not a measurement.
{"formula": "BaMgP2O7", "space_group": "P2_1/c", "property": "infrared spectrum", "method": {"name": "r²SCAN, from the harmonic vibrations at Γ and the Born charges", "program": "dft", "known_error": "In our tests of r²SCAN on 200 measured infrared and Raman lines of 41 crystals, half of the frequencies were within 1.6% and nine in ten within 7%, soft ones worst, but no intensity was compared with a measurement."}, "notes": ["By symmetry, the optical modes are 33Ag + 33Bg, seen in Raman spectra alone; and 32Au + 31Bu, seen in infrared spectra alone.", "Only a few kinds of bond are examined in naming a mode's motion, so it may also stretch others.", "The lines are at their harmonic, transverse frequencies. Stability away from Γ wasn't calculated. Intensities are areas, averaged over directions and for a mole of the formula as it's written. A relative one has the largest as 100, and is null where symmetry forbids the line. Brackets give the direction of the field that is absorbed. Only the main shares of the kinetic energy are given.", "The remaining notes are on the crystal's structure and ground state.", "The gap in r²SCAN is typically 20 to 30% too narrow, by our tests."], "caution": "Some of these results are doubtful; see the notes after them.", "values": {"infrared_active_lines": 63, "strongest_line_cm-1": 1153, "its_intensity_km_per_mol": 768, "total_intensity_km_per_mol": 6923, "highest_polar_longitudinal_frequency_cm-1": 1226, "lines": [{"frequency_cm-1": 53, "symmetry": "Ag", "relative_intensity": null, "raman_active": true, "kinetic_energy": "Ba 68%, O 26%"}, {"frequency_cm-1": 56, "symmetry": "Bg", "relative_intensity": null, "raman_active": true, "kinetic_energy": "Ba 58%, O 29%"}, {"frequency_cm-1": 71, "symmetry": "Au (∥ b)", "relative_intensity": 0, "raman_active": false, "kinetic_energy": "Ba 85%"}, {"frequency_cm-1": 72, "symmetry": "Ag", "relative_intensity": null, "raman_active": true, "kinetic_energy": "Ba 78%, O 16%"}, {"frequency_cm-1": 77, "symmetry": "Bg", "relative_intensity": null, "raman_active": true, "kinetic_energy": "Ba 83%"}, {"frequency_cm-1": 89, "symmetry": "Bu (⊥ b)", "relative_intensity": 7, "raman_active": false, "kinetic_energy": "Ba 46%, O 37%"}, {"frequency_cm-1": 90, "symmetry": "Au (∥ b)", "relative_intensity": 0, "raman_active": false, "kinetic_energy": "Ba 42%, O 40%"}, {"frequency_cm-1": 92, "symmetry": "Bg", "relative_intensity": null, "raman_active": true, "kinetic_energy": "O 81%", "motion": "turns P₂O₇ groups"}, {"frequency_cm-1": 93, "symmetry": "Ag", "relative_intensity": null, "raman_active": true, "kinetic_energy": "Ba 83%"}, {"frequency_cm-1": 96, "symmetry": "Ag", "relative_intensity": null, "raman_active": true, "kinetic_energy": "O 78%"}, {"frequency_cm-1": 99, "symmetry": "Au (∥ b)", "relative_intensity": 1, "raman_active": false, "kinetic_energy": "Ba 69%, O 19%"}, {"frequency_cm-1": 104, "symmetry": "Bu (⊥ b)", "relative_intensity": 1, "raman_active": false, "kinetic_energy": "O 54%, Ba 21%, P 16%"}, {"frequency_cm-1": 108, "symmetry": "Ag", "relative_intensity": null, "raman_active": true, "kinetic_energy": "O 68%, Ba 19%"}, {"frequency_cm-1": 111, "symmetry": "Bu (⊥ b)", "relative_intensity": 4, "raman_active": false, "kinetic_energy": "O 41%, Ba 31%, P 18%"}, {"frequency_cm-1": 112, "symmetry": "Au (∥ b)", "relative_intensity": 2, "raman_active": false, "kinetic_energy": "O 54%, P 19%, Ba 16%"}, {"frequency_cm-1": 114, "symmetry": "Bg", "relative_intensity": null, "raman_active": true, "kinetic_energy": "O 45%, Ba 30%, P 18%"}, {"frequency_cm-1": 121, "symmetry": "Ag", "relative_intensity": null, "raman_active": true, "kinetic_energy": "O 59%, P 20%, Ba 19%"}, {"frequency_cm-1": 128, "symmetry": "Bg", "relative_intensity": null, "raman_active": true, "kinetic_energy": "Ba 48%, O 37%"}, {"frequency_cm-1": 134, "symmetry": "Bg", "relative_intensity": null, "raman_active": true, "kinetic_energy": "O 62%, Ba 25%"}, {"frequency_cm-1": 137, "symmetry": "Au (∥ b)", "relative_intensity": 5, "raman_active": false, "kinetic_energy": "O 52%, Ba 34%"}, {"frequency_cm-1": 137, "symmetry": "Ag", "relative_intensity": null, "raman_active": true, "kinetic_energy": "O 65%, P 22%"}, {"frequency_cm-1": 141, "symmetry": "Bu (⊥ b)", "relative_intensity": 5, "raman_active": false, "kinetic_energy": "Ba 66%, O 21%"}, {"frequency_cm-1": 147, "symmetry": "Bu (⊥ b)", "relative_intensity": 19, "raman_active": false, "kinetic_energy": "O 45%, Ba 43%"}, {"frequency_cm-1": 150, "symmetry": "Bg", "relative_intensity": null, "raman_active": true, "kinetic_energy": "O 59%, Ba 20%"}, {"frequency_cm-1": 151, "symmetry": "Ag", "relative_intensity": null, "raman_active": true, "kinetic_energy": "O 57%, P 29%", "motion": "shifts P₂O₇ groups"}, {"frequency_cm-1": 157, "symmetry": "Au (∥ b)", "relative_intensity": 0, "raman_active": false, "kinetic_energy": "O 74%, P 19%", "motion": "turns P₂O₇ groups"}, {"frequency_cm-1": 162, "symmetry": "Ag", "relative_intensity": null, "raman_active": true, "kinetic_energy": "O 53%, P 28%", "motion": "shifts P₂O₇ groups"}, {"frequency_cm-1": 167, "symmetry": "Au (∥ b)", "relative_intensity": 0, "raman_active": false, "kinetic_energy": "O 70%, P 16%"}, {"frequency_cm-1": 171, "symmetry": "Bg", "relative_intensity": null, "raman_active": true, "kinetic_energy": "O 61%, P 27%"}, {"frequency_cm-1": 172, "symmetry": "Bu (⊥ b)", "relative_intensity": 0, "raman_active": false, "kinetic_energy": "O 92%", "motion": "bends P₂O₇ groups"}, {"frequency_cm-1": 180, "symmetry": "Bg", "relative_intensity": null, "raman_active": true, "kinetic_energy": "O 63%, P 26%"}, {"frequency_cm-1": 184, "symmetry": "Au (∥ b)", "relative_intensity": 0, "raman_active": false, "kinetic_energy": "O 84%", "motion": "bends P₂O₇ groups"}, {"frequency_cm-1": 185, "symmetry": "Bu (⊥ b)", "relative_intensity": 0, "raman_active": false, "kinetic_energy": "O 81%"}, {"frequency_cm-1": 192, "symmetry": "Au (∥ b)", "relative_intensity": 0, "raman_active": false, "kinetic_energy": "O 67%, P 31%", "motion": "shifts P₂O₇ groups"}, {"frequency_cm-1": 196, "symmetry": "Ag", "relative_intensity": null, "raman_active": true, "kinetic_energy": "O 81%"}, {"frequency_cm-1": 207, "symmetry": "Ag", "relative_intensity": null, "raman_active": true, "kinetic_energy": "O 82%", "motion": "bends P₂O₇ groups"}, {"frequency_cm-1": 208, "symmetry": "Bg", "relative_intensity": null, "raman_active": true, "kinetic_energy": "O 83%", "motion": "bends P₂O₇ groups"}, {"frequency_cm-1": 211, "symmetry": "Bu (⊥ b)", "relative_intensity": 2, "raman_active": false, "kinetic_energy": "O 79%, P 18%", "motion": "turns P₂O₇ groups"}, {"frequency_cm-1": 219, "symmetry": "Au (∥ b)", "relative_intensity": 0, "raman_active": false, "kinetic_energy": "O 86%", "motion": "bends P₂O₇ groups"}, {"frequency_cm-1": 220, "symmetry": "Bg", "relative_intensity": null, "raman_active": true, "kinetic_energy": "O 69%, P 25%"}, {"frequency_cm-1": 235, "symmetry": "Bu (⊥ b)", "relative_intensity": 0, "raman_active": false, "kinetic_energy": "O 84%", "motion": "bends P₂O₇ groups"}, {"frequency_cm-1": 250, "symmetry": "Au (∥ b)", "relative_intensity": 0, "raman_active": false, "kinetic_energy": "O 83%", "motion": "bends P₂O₇ groups"}, {"frequency_cm-1": 251, "symmetry": "Bu (⊥ b)", "relative_intensity": 1, "raman_active": false, "kinetic_energy": "O 90%"}, {"frequency_cm-1": 268, "symmetry": "Bg", "relative_intensity": null, "raman_active": true, "kinetic_energy": "O 79%", "motion": "bends P₂O₇ groups"}, {"frequency_cm-1": 271, "symmetry": "Ag", "relative_intensity": null, "raman_active": true, "kinetic_energy": "O 80%", "motion": "bends P₂O₇ groups"}, {"frequency_cm-1": 279, "symmetry": "Bg", "relative_intensity": null, "raman_active": true, "kinetic_energy": "Mg 47%, O 45%"}, {"frequency_cm-1": 290, "symmetry": "Ag", "relative_intensity": null, "raman_active": true, "kinetic_energy": "Mg 57%, O 41%"}, {"frequency_cm-1": 296, "symmetry": "Au (∥ b)", "relative_intensity": 0, "raman_active": false, "kinetic_energy": "O 58%, Mg 38%"}, {"frequency_cm-1": 311, "symmetry": "Bu (⊥ b)", "relative_intensity": 15, "raman_active": false, "kinetic_energy": "Mg 53%, O 42%"}, {"frequency_cm-1": 319, "symmetry": "Ag", "relative_intensity": null, "raman_active": true, "kinetic_energy": "Mg 50%, O 44%", "motion": "stretches Mg–O"}, {"frequency_cm-1": 322, "symmetry": "Bu (⊥ b)", "relative_intensity": 40, "raman_active": false, "kinetic_energy": "Mg 63%, O 33%", "motion": "stretches Mg–O"}, {"frequency_cm-1": 323, "symmetry": "Bg", "relative_intensity": null, "raman_active": true, "kinetic_energy": "Mg 69%, O 27%", "motion": "stretches Mg–O"}, {"frequency_cm-1": 328, "symmetry": "Au (∥ b)", "relative_intensity": 0, "raman_active": false, "kinetic_energy": "O 54%, Mg 39%"}, {"frequency_cm-1": 334, "symmetry": "Au (∥ b)", "relative_intensity": 6, "raman_active": false, "kinetic_energy": "O 68%, Mg 25%", "motion": "bends P₂O₇ groups"}, {"frequency_cm-1": 334, "symmetry": "Bu (⊥ b)", "relative_intensity": 11, "raman_active": false, "kinetic_energy": "O 61%, Mg 36%", "motion": "bends P₂O₇ groups"}, {"frequency_cm-1": 342, "symmetry": "Ag", "relative_intensity": null, "raman_active": true, "kinetic_energy": "O 59%, Mg 32%", "motion": "bends P₂O₇ groups"}, {"frequency_cm-1": 342, "symmetry": "Au (∥ b)", "relative_intensity": 6, "raman_active": false, "kinetic_energy": "O 70%, Mg 27%", "motion": "bends P₂O₇ groups"}, {"frequency_cm-1": 342, "symmetry": "Bg", "relative_intensity": null, "raman_active": true, "kinetic_energy": "O 53%, Mg 40%"}, {"frequency_cm-1": 351, "symmetry": "Bu (⊥ b)", "relative_intensity": 3, "raman_active": false, "kinetic_energy": "Mg 59%, O 38%"}, {"frequency_cm-1": 353, "symmetry": "Ag", "relative_intensity": null, "raman_active": true, "kinetic_energy": "O 69%, Mg 23%", "motion": "bends P₂O₇ groups"}, {"frequency_cm-1": 363, "symmetry": "Bg", "relative_intensity": null, "raman_active": true, "kinetic_energy": "O 64%, Mg 33%", "motion": "bends P₂O₇ groups"}, {"frequency_cm-1": 364, "symmetry": "Au (∥ b)", "relative_intensity": 31, "raman_active": false, "kinetic_energy": "Mg 59%, O 36%", "motion": "stretches Mg–O"}, {"frequency_cm-1": 364, "symmetry": "Ag", "relative_intensity": null, "raman_active": true, "kinetic_energy": "O 64%, Mg 27%", "motion": "bends P₂O₇ groups"}, {"frequency_cm-1": 371, "symmetry": "Bu (⊥ b)", "relative_intensity": 4, "raman_active": false, "kinetic_energy": "O 74%, P 15%", "motion": "bends P₂O₇ groups"}, {"frequency_cm-1": 373, "symmetry": "Bg", "relative_intensity": null, "raman_active": true, "kinetic_energy": "O 82%, P 17%", "motion": "bends P₂O₇ groups"}, {"frequency_cm-1": 382, "symmetry": "Ag", "relative_intensity": null, "raman_active": true, "kinetic_energy": "O 69%, Mg 26%", "motion": "bends P₂O₇ groups"}, {"frequency_cm-1": 393, "symmetry": "Au (∥ b)", "relative_intensity": 10, "raman_active": false, "kinetic_energy": "O 65%, Mg 27%", "motion": "bends P₂O₇ groups"}, {"frequency_cm-1": 396, "symmetry": "Bu (⊥ b)", "relative_intensity": 1, "raman_active": false, "kinetic_energy": "O 85%", "motion": "bends P₂O₇ groups"}, {"frequency_cm-1": 402, "symmetry": "Bg", "relative_intensity": null, "raman_active": true, "kinetic_energy": "O 66%, Mg 26%", "motion": "bends P₂O₇ groups"}, {"frequency_cm-1": 421, "symmetry": "Bu (⊥ b)", "relative_intensity": 6, "raman_active": false, "kinetic_energy": "O 95%", "motion": "bends P₂O₇ groups"}, {"frequency_cm-1": 422, "symmetry": "Au (∥ b)", "relative_intensity": 5, "raman_active": false, "kinetic_energy": "O 94%", "motion": "bends P₂O₇ groups"}, {"frequency_cm-1": 429, "symmetry": "Ag", "relative_intensity": null, "raman_active": true, "kinetic_energy": "O 94%", "motion": "bends P₂O₇ groups"}, {"frequency_cm-1": 434, "symmetry": "Bg", "relative_intensity": null, "raman_active": true, "kinetic_energy": "O 90%", "motion": "bends P₂O₇ groups"}, {"frequency_cm-1": 492, "symmetry": "Au (∥ b)", "relative_intensity": 16, "raman_active": false, "kinetic_energy": "O 84%, P 15%", "motion": "bends P₂O₇ groups"}, {"frequency_cm-1": 492, "symmetry": "Bu (⊥ b)", "relative_intensity": 2, "raman_active": false, "kinetic_energy": "O 89%", "motion": "bends P₂O₇ groups"}, {"frequency_cm-1": 501, "symmetry": "Ag", "relative_intensity": null, "raman_active": true, "kinetic_energy": "O 92%", "motion": "bends P₂O₇ groups"}, {"frequency_cm-1": 505, "symmetry": "Bg", "relative_intensity": null, "raman_active": true, "kinetic_energy": "O 92%", "motion": "bends P₂O₇ groups"}, {"frequency_cm-1": 513, "symmetry": "Bu (⊥ b)", "relative_intensity": 5, "raman_active": false, "kinetic_energy": "O 71%, P 27%", "motion": "bends P₂O₇ groups"}, {"frequency_cm-1": 515, "symmetry": "Ag", "relative_intensity": null, "raman_active": true, "kinetic_energy": "O 75%, P 25%", "motion": "bends P₂O₇ groups"}, {"frequency_cm-1": 517, "symmetry": "Bg", "relative_intensity": null, "raman_active": true, "kinetic_energy": "O 75%, P 25%", "motion": "bends P₂O₇ groups"}, {"frequency_cm-1": 517, "symmetry": "Au (∥ b)", "relative_intensity": 2, "raman_active": false, "kinetic_energy": "O 71%, P 27%", "motion": "bends P₂O₇ groups"}, {"frequency_cm-1": 532, "symmetry": "Bu (⊥ b)", "relative_intensity": 31, "raman_active": false, "kinetic_energy": "O 64%, P 35%", "motion": "bends P₂O₇ groups"}, {"frequency_cm-1": 543, "symmetry": "Au (∥ b)", "relative_intensity": 29, "raman_active": false, "kinetic_energy": "O 67%, P 30%", "motion": "bends P₂O₇ groups"}, {"frequency_cm-1": 543, "symmetry": "Ag", "relative_intensity": null, "raman_active": true, "kinetic_energy": "O 63%, P 33%", "motion": "bends P₂O₇ groups"}, {"frequency_cm-1": 548, "symmetry": "Bg", "relative_intensity": null, "raman_active": true, "kinetic_energy": "O 76%, P 23%", "motion": "bends P₂O₇ groups"}, {"frequency_cm-1": 555, "symmetry": "Bu (⊥ b)", "relative_intensity": 25, "raman_active": false, "kinetic_energy": "O 76%, P 23%", "motion": "bends P₂O₇ groups"}, {"frequency_cm-1": 561, "symmetry": "Ag", "relative_intensity": null, "raman_active": true, "kinetic_energy": "O 75%, P 24%", "motion": "bends P₂O₇ groups"}, {"frequency_cm-1": 562, "symmetry": "Au (∥ b)", "relative_intensity": 0, "raman_active": false, "kinetic_energy": "O 73%, P 24%", "motion": "bends P₂O₇ groups"}, {"frequency_cm-1": 563, "symmetry": "Au (∥ b)", "relative_intensity": 4, "raman_active": false, "kinetic_energy": "O 76%, P 23%", "motion": "bends P₂O₇ groups"}, {"frequency_cm-1": 568, "symmetry": "Bu (⊥ b)", "relative_intensity": 2, "raman_active": false, "kinetic_energy": "O 70%, P 24%", "motion": "bends P₂O₇ groups"}, {"frequency_cm-1": 569, "symmetry": "Bg", "relative_intensity": null, "raman_active": true, "kinetic_energy": "O 73%, P 22%", "motion": "bends P₂O₇ groups"}, {"frequency_cm-1": 572, "symmetry": "Ag", "relative_intensity": null, "raman_active": true, "kinetic_energy": "O 69%, P 26%", "motion": "bends P₂O₇ groups"}, {"frequency_cm-1": 580, "symmetry": "Bg", "relative_intensity": null, "raman_active": true, "kinetic_energy": "O 69%, P 29%", "motion": "bends P₂O₇ groups"}, {"frequency_cm-1": 623, "symmetry": "Ag", "relative_intensity": null, "raman_active": true, "kinetic_energy": "O 70%, P 27%", "motion": "bends P₂O₇ groups"}, {"frequency_cm-1": 629, "symmetry": "Au (∥ b)", "relative_intensity": 0, "raman_active": false, "kinetic_energy": "O 71%, P 26%", "motion": "bends P₂O₇ groups"}, {"frequency_cm-1": 638, "symmetry": "Bu (⊥ b)", "relative_intensity": 0, "raman_active": false, "kinetic_energy": "O 75%, P 20%", "motion": "bends P₂O₇ groups"}, {"frequency_cm-1": 638, "symmetry": "Bg", "relative_intensity": null, "raman_active": true, "kinetic_energy": "O 73%, P 22%", "motion": "bends P₂O₇ groups"}, {"frequency_cm-1": 735, "symmetry": "Bu (⊥ b)", "relative_intensity": 10, "raman_active": false, "kinetic_energy": "O 52%, P 48%", "motion": "stretches P–O symmetrically"}, {"frequency_cm-1": 737, "symmetry": "Au (∥ b)", "relative_intensity": 5, "raman_active": false, "kinetic_energy": "O 54%, P 45%", "motion": "stretches P–O symmetrically"}, {"frequency_cm-1": 753, "symmetry": "Ag", "relative_intensity": null, "raman_active": true, "kinetic_energy": "O 56%, P 43%", "motion": "stretches P–O symmetrically"}, {"frequency_cm-1": 754, "symmetry": "Bg", "relative_intensity": null, "raman_active": true, "kinetic_energy": "O 56%, P 44%", "motion": "stretches P–O symmetrically"}, {"frequency_cm-1": 927, "symmetry": "Ag", "relative_intensity": null, "raman_active": true, "kinetic_energy": "O 77%, P 23%", "motion": "stretches P–O antisymmetrically"}, {"frequency_cm-1": 929, "symmetry": "Bu (⊥ b)", "relative_intensity": 82, "raman_active": false, "kinetic_energy": "O 77%, P 23%", "motion": "stretches P–O antisymmetrically"}, {"frequency_cm-1": 945, "symmetry": "Au (∥ b)", "relative_intensity": 87, "raman_active": false, "kinetic_energy": "O 78%, P 22%", "motion": "stretches P–O antisymmetrically"}, {"frequency_cm-1": 954, "symmetry": "Bg", "relative_intensity": null, "raman_active": true, "kinetic_energy": "O 73%, P 26%", "motion": "stretches P–O antisymmetrically"}, {"frequency_cm-1": 997, "symmetry": "Au (∥ b)", "relative_intensity": 1, "raman_active": false, "kinetic_energy": "O 93%", "motion": "stretches P–O"}, {"frequency_cm-1": 998, "symmetry": "Bu (⊥ b)", "relative_intensity": 1, "raman_active": false, "kinetic_energy": "O 96%", "motion": "stretches P–O"}, {"frequency_cm-1": 999, "symmetry": "Ag", "relative_intensity": null, "raman_active": true, "kinetic_energy": "O 95%", "motion": "stretches P–O"}, {"frequency_cm-1": 999, "symmetry": "Bg", "relative_intensity": null, "raman_active": true, "kinetic_energy": "O 95%", "motion": "stretches P–O"}, {"frequency_cm-1": 1037, "symmetry": "Bu (⊥ b)", "relative_intensity": 29, "raman_active": false, "kinetic_energy": "O 74%, P 25%", "motion": "stretches P–O"}, {"frequency_cm-1": 1039, "symmetry": "Au (∥ b)", "relative_intensity": 10, "raman_active": false, "kinetic_energy": "O 76%, P 24%", "motion": "stretches P–O"}, {"frequency_cm-1": 1048, "symmetry": "Ag", "relative_intensity": null, "raman_active": true, "kinetic_energy": "O 66%, P 34%", "motion": "stretches P–O"}, {"frequency_cm-1": 1053, "symmetry": "Bg", "relative_intensity": null, "raman_active": true, "kinetic_energy": "O 66%, P 34%", "motion": "stretches P–O"}, {"frequency_cm-1": 1063, "symmetry": "Au (∥ b)", "relative_intensity": 2, "raman_active": false, "kinetic_energy": "O 64%, P 36%", "motion": "stretches P–O"}, {"frequency_cm-1": 1065, "symmetry": "Bu (⊥ b)", "relative_intensity": 97, "raman_active": false, "kinetic_energy": "O 63%, P 37%", "motion": "stretches P–O"}, {"frequency_cm-1": 1065, "symmetry": "Bg", "relative_intensity": null, "raman_active": true, "kinetic_energy": "O 69%, P 31%", "motion": "stretches P–O"}, {"frequency_cm-1": 1069, "symmetry": "Ag", "relative_intensity": null, "raman_active": true, "kinetic_energy": "O 70%, P 30%", "motion": "stretches P–O"}, {"frequency_cm-1": 1102, "symmetry": "Ag", "relative_intensity": null, "raman_active": true, "kinetic_energy": "O 58%, P 42%", "motion": "stretches P–O antisymmetrically"}, {"frequency_cm-1": 1105, "symmetry": "Bg", "relative_intensity": null, "raman_active": true, "kinetic_energy": "O 58%, P 42%", "motion": "stretches P–O antisymmetrically"}, {"frequency_cm-1": 1119, "symmetry": "Bu (⊥ b)", "relative_intensity": 70, "raman_active": false, "kinetic_energy": "O 58%, P 42%", "motion": "stretches P–O antisymmetrically"}, {"frequency_cm-1": 1121, "symmetry": "Au (∥ b)", "relative_intensity": 13, "raman_active": false, "kinetic_energy": "O 58%, P 42%", "motion": "stretches P–O antisymmetrically"}, {"frequency_cm-1": 1133, "symmetry": "Bg", "relative_intensity": null, "raman_active": true, "kinetic_energy": "O 57%, P 43%", "motion": "stretches P–O antisymmetrically"}, {"frequency_cm-1": 1134, "symmetry": "Ag", "relative_intensity": null, "raman_active": true, "kinetic_energy": "O 57%, P 43%", "motion": "stretches P–O antisymmetrically"}, {"frequency_cm-1": 1153, "symmetry": "Bu (⊥ b)", "relative_intensity": 100, "raman_active": false, "kinetic_energy": "O 57%, P 43%", "motion": "stretches P–O antisymmetrically"}, {"frequency_cm-1": 1172, "symmetry": "Ag", "relative_intensity": null, "raman_active": true, "kinetic_energy": "O 60%, P 40%", "motion": "stretches P–O antisymmetrically"}, {"frequency_cm-1": 1176, "symmetry": "Au (∥ b)", "relative_intensity": 70, "raman_active": false, "kinetic_energy": "O 61%, P 39%", "motion": "stretches P–O antisymmetrically"}, {"frequency_cm-1": 1204, "symmetry": "Au (∥ b)", "relative_intensity": 4, "raman_active": false, "kinetic_energy": "O 56%, P 44%", "motion": "stretches P–O antisymmetrically"}, {"frequency_cm-1": 1205, "symmetry": "Bg", "relative_intensity": null, "raman_active": true, "kinetic_energy": "O 59%, P 41%", "motion": "stretches P–O antisymmetrically"}, {"frequency_cm-1": 1209, "symmetry": "Bu (⊥ b)", "relative_intensity": 11, "raman_active": false, "kinetic_energy": "O 60%, P 40%", "motion": "stretches P–O antisymmetrically"}]}, "structure": {"cell": {"a": 5.494, "b": 8.567, "c": 13.722, "beta": 112.14}, "sites": [["Ba", "4e", 0.0569, 0.3737, 0.2967], ["Mg", "4e", 0.3339, 0.1643, 0.1243], ["P", "4e", 0.3047, 0.6848, 0.5182], ["P", "4e", 0.3978, 0.5615, 0.1683], ["O", "4e", 0.0664, 0.655, 0.4189], ["O", "4e", 0.2543, 0.6423, 0.0554], ["O", "4e", 0.2934, 0.6353, 0.2471], ["O", "4e", 0.3094, 0.0978, 0.2917], ["O", "4e", 0.3266, 0.5774, 0.6095], ["O", "4e", 0.3244, 0.1084, 0.6531], ["O", "4e", 0.4385, 0.1888, 0.9997]], "relaxed_in": "r²SCAN", "starting_structure": "a measured one from the Crystallography Open Database"}, "ground_state": {"method": "r²SCAN", "program": "dft", "energy_above_hull_meV_per_atom": 0, "magnetic_order": "none"}, "notes_on_the_results": {"notes": ["The second strongest line, at 1065 cm⁻¹, is 97% as strong as the strongest, so a small error could make them change places.", "The Born charges, as means over directions and each element's atoms, are 2.69 for Ba, 2.20 for Mg, 3.37 for P and −1.66 for O. A line's dipole needn't follow from the mean Born charges, since their principal values run from −3.14 to −0.87 for O."]}, "run_times": {"this_property": ["r²SCAN DFPT Γ-point phonons, permittivity and Born charges with their ground state (44 atoms, 20 k-points, further k-points of its own for the field's response): 3.6 min on 16 vCPUs (AMD EPYC)."]}}